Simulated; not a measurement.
{"formula": "NiNpMoO6", "space_group": "P-31c", "property": "Bader charges", "method": {"name": "r²SCAN+U (U = 2.4 eV on Ni, 1 eV on Np and 2.7 eV on Mo), with Bader's analysis of the density", "program": "our DFT code", "known_error": "In our tests on over 100 crystals, our DFT code's and VASP's mean charges of an element differed by 0.01 e in the median, and by about 0.3 e at most, in perchlorates, where our DFT code's match a calculation with all the electrons."}, "notes": ["A Bader charge is not an oxidation state: in a salt it's usually smaller, and in an alloy it also counts how the atoms share the space.", "Our own script averages the atoms' charges, and gives any maximum of the density on a bond between two like atoms of a non-metal or metalloid to those atoms.", "The values leave out spin–orbit coupling.", "The remaining notes are on the crystal's structure and ground state.", "The ground state's moments on neptunium are the spins alone, without the orbital moments that spin–orbit coupling brings. The real moments on neptunium, and their order, may be quite different, or they may vanish.", "The gap in r²SCAN+U may be too narrow, but a U on Mo or W can also open a gap in a crystal that is really a metal.", "r²SCAN+U can choose the wrong magnetic order, or give one to a crystal that really has none."], "structure": {"cell": {"a": 5.143, "c": 9.135}, "sites": [["Ni", "2c", "1/3", "2/3", 0.25], ["Np", "2d", "2/3", "1/3", 0.25], ["Mo", "2b", 0, 0, 0], ["O", "12i", -0.0037, 0.3218, 0.627]], "relaxed_in": "r²SCAN+U (U = 2.4 eV on Ni, 1 eV on Np and 2.7 eV on Mo)", "starting_structure": "a calculated one from the Alexandria database"}, "values": {"mean_charges_e": {"Ni": 1.32, "Np": 2.8, "Mo": 2.48, "O": -1.1}, "mean_basin_volumes_Å3": {"Ni": 8.6, "Np": 13.9, "Mo": 10.4, "O": 12.0}}, "ground_state": {"method": "r²SCAN+U", "program": "our DFT code", "energy_above_hull_meV_per_atom": 190, "magnetic_order": "ferrimagnetic"}, "run_times": {"this_property": ["Our DFT code, r²SCAN+U single point with Bader charges (18 atoms, 196 k-points, spin-polarised): 23 s on 16 vCPUs (Intel Xeon)."]}}